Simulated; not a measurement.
{"formula": "Cs3Ir2H9", "space_group": "P6_3/mmc", "property": "effective masses", "method": {"name": "r²SCAN without spin–orbit coupling or phonons, as the bare bands' conductivity masses, averaged over each edge's carriers at 300 K", "program": "The DFT code and BoltzTraP2 26.3.1"}, "notes": ["A carrier's mass is the harmonic mean over directions.", "The distance to the next band is the least at one k-point, among the states within 0.1 eV of the edge.", "A density-of-states mass gives the effective density of states at 300 K, and can lie under the conductivity mass where a band isn't parabolic.", "Spin–orbit coupling on its heavy atoms can change the masses markedly.", "Coordinates of k are in the reciprocal axes of the conventional cell.", "The remaining notes are on the crystal's structure and ground state.", "The gap in r²SCAN is typically 20 to 30% too narrow, by our tests."], "caution": "Some of these results are doubtful; see the notes after them.", "structure": {"cell": {"a": 6.289, "c": 15.42}, "sites": [["Cs", "2b", 0, 0, 0.25], ["Cs", "4f", "1/3", "2/3", 0.0879], ["Ir", "4f", "1/3", "2/3", 0.6681], ["H", "6h", 0.5419, 0.0838, 0.25], ["H", "12k", 0.2215, 0.443, 0.5998]], "relaxed_in": "r²SCAN", "starting_structure": "a calculated one from the Alexandria database"}, "values": {"electron_mass_mₑ": 1.9, "electron_masses_by_direction_mₑ": {"in the ab plane": 4.0, "along c": 0.9}, "electron_density_of_states_mass_mₑ": 6.4, "effective_density_of_conduction_states_at_300_K_per_cm3": 4.1e+20, "conduction_bottom_at": "near k = (0.43, 0, 0)", "distance_to_the_next_conduction_band_eV": 0.14, "hole_mass_mₑ": 8.4, "hole_masses_by_direction_mₑ": {"in the ab plane": 11, "along c": 5.9}, "hole_density_of_states_mass_mₑ": 5.7, "effective_density_of_valence_states_at_300_K_per_cm3": 3.4e+20, "valence_top_at": "Γ", "distance_to_the_next_valence_band_eV": 0.0}, "ground_state": {"method": "r²SCAN", "program": "dft", "energy_above_hull_meV_per_atom": 0, "magnetic_order": "none"}, "notes_on_the_results": {"on_the_method": {"known_error": "We have no test on bands as narrow as its holes', whose masses depend strongly on the functional, and whose real carriers often hop as small polarons."}}, "run_times": {"this_property": ["r²SCAN single point with band energies, 6 runs (28 atoms, 32 k-points): from 8 s (bands at 16 k-points) to 30 s (bands at 320 k-points) on 16 vCPUs (AMD EPYC), summing to 1.9 min.", "r²SCAN single point with band energies (28 atoms, 32 k-points, bands at 1 k-point): 11 s on 4 vCPUs (AMD EPYC).", "BoltzTraP2, band interpolation and Boltzmann transport (28 atoms, 10 bands, 579 irreducible k-points): 14 s on 4 vCPUs (AMD EPYC).", "Together these used 32 vCPU-minutes."]}}